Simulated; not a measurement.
{"formula": "Cs2KLuF6", "space_group": "I4/m", "property": "refractive index and optical absorption", "method": {"name": "r²SCAN by independent particles, moved to HSE06's gap, without excitons, local fields, phonons or spin–orbit coupling", "program": "dft", "known_error": "In our tests on 54 crystals with direct gaps over 1.2 eV, it missed the refractive index measured below the gap by 3% on average, while Abbe numbers were about a quarter too high, and absorption near the edge was often only half the measured."}, "notes": ["r²SCAN puts lutetium's filled 4f level too high, so it may form the valence top here or mix into it, where a real crystal's doesn't.", "The onsets rest on HSE06's gap, which is too narrow in such halides, and leave out excitons, which lower a real edge and so take back part of that error. In our tests on five, that gap lay from 1.5 eV under the measured edge of absorption to 0.3 above it.", "The remaining notes are on the crystal's structure and ground state.", "r²SCAN puts Lu's filled 4f levels above fluorine's 2p band, so a fluoride's gap can be too narrow in r²SCAN. In our tests two Lu fluorides' gaps lay 1.2 to 1.3 eV under those with Y in place of Lu, against 0.2 to 0.3 in HSE06.", "The gap of a halide in r²SCAN is typically 25 to 35% too narrow, by our tests."], "caution": "Some of these results are doubtful; see the notes after them.", "values": {"refractive_index_at_long_wavelengths": 1.46, "electronic_permittivity": 2.14, "refractive_index_at_589_nm": 1.47, "birefringence_at_long_wavelengths": 0.0, "birefringence_at_589_nm": 0.0, "abbe_number": 100, "onset_of_direct_absorption_at_1_per_μm_eV": 8.79, "onset_above_band_gap_eV": 0.26, "onset_of_direct_absorption_at_10_per_μm_eV": 10.42, "direct_absorption_at_589_nm_per_μm": 0, "efficiency_of_an_ideal_solar_cell_0.5_μm_thick_by_direct_absorption_percent": 0.0}, "structure": {"cell": {"a": 6.608, "c": 9.403}, "sites": [["Cs", "4d", 0, 0.5, 0.25], ["K", "2a", 0, 0, 0], ["Lu", "2b", 0, 0, 0.5], ["F", "4e", 0, 0, 0.2734], ["F", "8h", 0.2482, 0.2988, 0]], "relaxed_in": "r²SCAN", "starting_structure": "a calculated one from the Alexandria database"}, "ground_state": {"method": "r²SCAN", "program": "dft", "energy_above_hull_meV_per_atom": 0, "magnetic_order": "none"}, "notes_on_the_results": {"notes": ["Every transition is moved up by 2.16 eV, which makes the least direct gap 8.52 eV, as in HSE06. That is also its band gap.", "The transition across r²SCAN's least direct gap, at Γ, is weak: its Kane energy 2|p|²/m is 0.76 eV, as a mean over polarisations (0.75 across c and 0.79 along c). That is summed over the 3 transitions within about 0.03 eV of the lowest. The first transition at that point whose mean Kane energy is 1 eV or more lies 1.61 eV higher.", "The polarisations' onsets lie close together: their spread, from where one reaches 1 per μm to where all do, is 0.03 eV.", "Up to 16 eV, the mean ε₂, smoothed by 0.1 eV, has peaks of 1.4 at 11.1 eV and 3.1 at 12.4 eV.", "Spin–orbit coupling, which is left out, narrows the least direct gap by 0.20 eV, and may move the onsets by as much."]}, "run_times": {"this_property": ["HSE06 single point with band energies (10 atoms, 3×3×3 k-mesh, bands at 4 k-points): 46 s on 16 vCPUs (Intel Xeon).", "r²SCAN single point with independent-particle optics (10 atoms, 75 k-points, 95 bands, k·p interpolation between the k-points): 60 s on 4 vCPUs (Intel Xeon).", "r²SCAN single point with independent-particle optics (10 atoms, 75 k-points, 1 k-point for the optics, 31 empty bands): 11 s on 4 vCPUs (Intel Xeon).", "Together these used 17 vCPU-minutes."]}}